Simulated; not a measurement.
{"formula": "Au3Sn2Ge2", "space_group": "C2/m", "property": "Mössbauer parameters", "of": {"nucleus": "119Sn"}, "method": {"name": "r²SCAN", "program": "dft", "known_error": "In our tests its isomer shifts missed 27 measured ones by 0.12 mm/s on average, and its splittings were typically a quarter off, and too large for tin(II)."}, "notes": ["The parameters are for atoms at rest. Velocities are for the γ ray of 23.87 keV. The splitting has the sign of eQVzz, for the excited level's tabulated quadrupole moment Q of −132 mb (Stone, IAEA, INDC(NDS)-0833, 2021).", "The isomer shift is against CaSnO₃ or SnO₂, from the density at the nucleus by a straight line that is fitted to the measured shifts of 27 sites. How well it ranks similar crystals hasn't been tested.", "Spin–orbit coupling is left out, which can move the gradients at and beside Au and Sn. In our tests it moved some heavy elements' by next to nothing, and Bi's in Bi₂Se₃ by over half."], "structure": {"cell": {"a": 12.19, "b": 3.947, "c": 7.566, "beta": 122.82}, "sites": [["Au", "2a", 0, 0, 0], ["Au", "4i", 0.1455, 0, 0.625], ["Sn", "4i", 0.4014, 0, 0.6684], ["Ge", "4i", 0.2278, 0, 0.084]], "relaxed_in": "r²SCAN", "starting_structure": "a calculated one from the Alexandria database"}, "values": {"sites": {"Sn": {"isomer_shift_mm_per_s": 2.72, "quadrupole_splitting_mm_per_s": -1.05, "Vzz_1e21_V_per_m2": 12.5, "asymmetry": 0.31, "Vzz_axis": "towards a neighbouring Au"}}}, "ground_state": {"method": "r²SCAN", "program": "dft", "energy_above_hull_meV_per_atom": 111, "magnetic_order": "none"}, "notes_on_the_results": {"notes": ["By Löwdin's projections, Sn's valence shell holds 1.77 s and 2.39 p electrons, of which the p orbital along the axis of Vzz holds 0.72 electrons, and the two across it 0.84 each on average. These counts move charge from anions to cations, so they compare only between sites with like neighbours, and to about 0.03 electron. In our tests an imbalance of under 0.2 electron followed the gradient poorly. In a few test crystals an s electron was worth about +3.6 mm/s of shift, and a p electron −0.4."]}, "run_times": {"this_property": ["r²SCAN single point with electric field gradients, 2 runs (7 atoms): 16 s (1,344 k-points) and 30 s (2,673 k-points) on 16 vCPUs (AMD EPYC).", "r²SCAN single point (7 atoms, 640 k-points): 13 s on 16 vCPUs (AMD EPYC).", "Together these used 16 vCPU-minutes."]}}